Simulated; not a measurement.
{"formula": "BaMnP2S8", "space_group": "P-3", "property": "phonon spectrum", "method": {"name": "harmonic phonons by finite displacements in r²SCAN", "program": "The DFT code for the forces and phonopy 4.13 for the interpolation, with our own scripts for the force constants and sums", "known_error": "In our tests of r²SCAN on magnetic insulators, mostly with a U, the highest optical frequency at Γ, without any longitudinal shift, was typically 1% from the measured one and at worst 35% (17 crystals), and the entropy, which lacks the spins' part, up to 22% too low (4)."}, "notes": ["The force constants are from frozen waves at 4 distinct wavevectors, on a superlattice that is at least 11 Å across.", "The sums over the modes are given whether or not the crystal survives to each temperature, and leave out anharmonicity, thermal expansion and the spins' part.", "An instability between the calculated wavevectors could be missed, as could a weak one to a uniform strain.", "The Debye temperature is that of a Debye spectrum with the same mean frequency, and can lie far from the usual one, which rests on the sound waves.", "The dispersion's lines are in the reciprocal axes of the conventional cell, and run from Γ up to the wave that doubles the primitive cell. A point with * is interpolated, which is least sure for the lowest branches, and can make a real mode imaginary. Without the LO–TO splitting, its longitudinal modes may be too low at ζ = 0, and any interpolated point is less sure.", "The remaining notes are on the crystal's structure and ground state.", "r²SCAN can choose the wrong magnetic order, or give one to a crystal that really has none."], "caution": "Some of these results are doubtful; see the notes after them.", "structure": {"cell": {"a": 5.882, "c": 8.662}, "sites": [["Ba", "1a", 0, 0, 0], ["Mn", "1b", 0, 0, 0.5], ["P", "2d", "1/3", "2/3", 0.2726], ["S", "2d", "1/3", "2/3", 0.0418], ["S", "6g", 0.0026, 0.3217, 0.6657]], "relaxed_in": "r²SCAN", "starting_structure": "a calculated one from the Alexandria database"}, "values": {"has_imaginary_modes": false, "highest_frequency_cm-1": 593, "optical_frequencies_at_gamma_cm-1": [65, 65, 79, 99, 99, 109, 109, 129, 133, 156, 156, 161, 161, 184, 205, 205, 223, 223, 237, 252, 295, 295, 297, 326, 326, 379, 386, 465, 465, 490, 490, 566, 591], "frequencies_at_zone_boundary_cm-1": {"A": [46, 46, 49, 49, 61, 76, 102, 102, 121, 121, 132, 133, 133, 133, 178, 178, 184, 198, 198, 224, 224, 232, 255, 296, 296, 301, 325, 325, 380, 389, 465, 465, 489, 489, 589, 591], "M": [54, 58, 67, 85, 90, 99, 101, 107, 119, 126, 127, 141, 152, 153, 157, 178, 178, 194, 195, 205, 208, 226, 252, 291, 292, 301, 326, 334, 388, 390, 468, 476, 493, 510, 574, 578], "L": [55, 62, 67, 80, 87, 91, 102, 109, 121, 127, 141, 142, 147, 152, 162, 166, 181, 193, 195, 206, 207, 228, 251, 291, 291, 301, 327, 335, 388, 390, 469, 477, 492, 509, 574, 578]}, "dispersion_cm-1": {"(ζ, 0, 0)": {"ζ = 0": [0, 0, 0, 65, 65, 79, 99, 99, 109, 109, 129, 133, 156, 156, 161, 161, 184, 205, 205, 223, 223, 237, 252, 295, 295, 297, 326, 326, 379, 386, 465, 465, 490, 490, 566, 591], "ζ = 1/4*": [41, 49, 61, 77, 82, 94, 96, 102, 117, 120, 124, 135, 145, 149, 165, 172, 188, 197, 201, 204, 218, 231, 259, 274, 292, 314, 326, 326, 385, 388, 471, 483, 486, 490, 569, 586], "ζ = 1/2": [54, 58, 67, 85, 90, 99, 101, 107, 119, 126, 127, 141, 152, 153, 157, 178, 178, 194, 195, 205, 208, 226, 252, 291, 292, 301, 326, 334, 388, 390, 468, 476, 493, 510, 574, 578]}, "(ζ, ζ, 0)": {"ζ = 0": [0, 0, 0, 65, 65, 79, 99, 99, 109, 109, 129, 133, 156, 156, 161, 161, 184, 205, 205, 223, 223, 237, 252, 295, 295, 297, 326, 326, 379, 386, 465, 465, 490, 490, 566, 591], "ζ = 1/3*": [54, 63, 63, 86, 92, 92, 111, 121, 121, 123, 130, 130, 148, 154, 154, 169, 180, 202, 202, 210, 210, 213, 264, 264, 299, 321, 321, 332, 387, 387, 479, 488, 488, 500, 576, 576], "ζ = 1/2": [54, 58, 67, 85, 90, 99, 101, 107, 119, 126, 127, 141, 152, 153, 157, 178, 178, 194, 195, 205, 208, 226, 252, 291, 292, 301, 326, 334, 388, 390, 468, 476, 493, 510, 574, 578]}, "(0, 0, ζ)": {"ζ = 0": [0, 0, 0, 65, 65, 79, 99, 99, 109, 109, 129, 133, 156, 156, 161, 161, 184, 205, 205, 223, 223, 237, 252, 295, 295, 297, 326, 326, 379, 386, 465, 465, 490, 490, 566, 591], "ζ = 1/4*": [27, 27, 39, 60, 60, 80, 101, 101, 113, 113, 130, 134, 144, 144, 172, 172, 184, 202, 202, 224, 224, 234, 254, 295, 295, 299, 326, 326, 379, 388, 465, 465, 489, 489, 575, 593], "ζ = 1/2": [46, 46, 49, 49, 61, 76, 102, 102, 121, 121, 132, 133, 133, 133, 178, 178, 184, 198, 198, 224, 224, 232, 255, 296, 296, 301, 325, 325, 380, 389, 465, 465, 489, 489, 589, 591]}}, "density_of_states": {"bin_width_cm-1": 40, "percent_of_modes": [1, 10, 14, 15, 11, 10, 5, 6, 6, 6, 0, 4, 7, 0, 6]}, "mean_frequency_cm-1": 241, "mean_frequency_by_element_cm-1": {"Ba": 66, "Mn": 210, "P": 378, "S": 232}, "debye_temperature_of_the_mean_frequency_K": 462, "widest_gap_cm-1": 75, "branch_groups": [{"branches": 22, "range_cm-1": [0, 237], "kinetic_energy_percent": {"S": 68, "Ba": 14}}, {"branches": 6, "range_cm-1": [251, 335], "kinetic_energy_percent": {"S": 80, "Mn": 15}}, {"branches": 2, "range_cm-1": [379, 390], "kinetic_energy_percent": {"S": 95}}, {"branches": 4, "range_cm-1": [465, 510], "kinetic_energy_percent": {"P": 62, "S": 37}}, {"branches": 2, "range_cm-1": [566, 593], "kinetic_energy_percent": {"P": 56, "S": 44}}], "zero_point_energy_meV_per_atom": 44.8, "vibrational_free_energy_meV_per_atom": {"50 K": 44, "100 K": 41, "200 K": 26, "298 K": 1, "600 K": -115, "1000 K": -328}, "vibrational_entropy_J_per_K_mol_atoms": {"50 K": 2.9, "100 K": 9.2, "200 K": 20.2, "298 K": 28.3, "600 K": 44.5, "1000 K": 56.9}, "isochoric_heat_capacity_J_per_K_mol_atoms": {"50 K": 5.8, "100 K": 12.4, "200 K": 19.0, "298 K": 21.7, "600 K": 24.0, "1000 K": 24.6}, "isochoric_specific_heat_at_298_K_J_per_g_K": 0.51, "mean_on_site_force_constant_N_per_m": {"Ba": 40, "Mn": 170, "P": 318, "S": 134}, "rms_displacement_along_one_axis_at_298_K_Å": {"Ba": 0.121, "Mn": 0.085, "P": 0.087, "S": 0.108}, "rms_displacement_along_one_axis_at_0_K_Å": {"Ba": 0.045, "Mn": 0.043, "P": 0.047, "S": 0.056}, "rms_displacement_by_axis_at_298_K_Å": {"Ba": {"c": 0.12, "perpendicular to c": 0.122}, "Mn": {"c": 0.092, "perpendicular to c": 0.08}, "P": {"c": 0.098, "perpendicular to c": 0.082}, "S": {"c": 0.117, "perpendicular to c": 0.102}}}, "ground_state": {"method": "r²SCAN", "program": "dft", "energy_above_hull_meV_per_atom": 98, "magnetic_order": "ferromagnetic", "kind_of_order_is_decided_in_this_method": false}, "notes_on_the_results": {"notes": ["No Born charges could be had, so the LO–TO splitting is left out near Γ, and the top of each band of modes may be too low. So may the highest frequency, and any gap between the bands may be too wide or not be real.", "The zone's boundary is listed only where a wave doubles the cell. The softest mode there has 76% of its kinetic energy on Ba and 21% on S, and moves the atoms mostly perpendicular to c. Ba moves furthest.", "The forces are those of its calculated ferromagnetic order at 0 K.", "The remaining notes are on the crystal's structure and ground state.", "The magnetic order is undecided, since the lowest states are too close to rank with confidence.", "The gap depends on the order: in r²SCAN and on the same k-points, another state, with opposed spins and no net moment, has a gap that is 0.06 eV wider.", "Without a U, the gap in r²SCAN of a compound with moments on an open d shell can be several times too narrow."]}, "run_times": {"this_property": ["r²SCAN single point, 60 runs (spin-polarised): from 19 s (12 atoms, 192 k-points) to 3.0 min (24 atoms, 96 k-points) on 16 vCPUs, summing to 59 min.", "PBEsol+U single point, 8 runs (12 atoms, spin-polarised): from 8 s to 23 s (both of those: 36 k-points) on 4 vCPUs (Intel Xeon), summing to 2.1 min.", "PBEsol+U single point (12 atoms, 375 k-points, spin-polarised): 9 s on 16 vCPUs (AMD EPYC).", "PBEsol+U search for the lowest filling of the orbitals, 2 runs (12 atoms, 12 k-points, spin-polarised, light settings): 7 to 8 s each on 4 vCPUs (Intel Xeon).", "PBEsol+U relaxation, 2 runs (12 atoms, spin-polarised): 14 s (81 k-points, 7 steps) and 23 s (192 k-points, 4 steps) on 16 vCPUs.", "PBEsol+U single point with band energies, 5 runs (12 atoms, 375 k-points, spin-polarised): from 8 s (bands at 7 k-points) to 21 s (bands at 180 k-points) on 16 vCPUs (AMD EPYC), summing to 57 s.", "phonopy, phonon spectrum and thermal properties from given force constants (12 atoms): 3 s on 4 vCPUs (AMD EPYC).", "phonopy, phonon density of states from given force constants (12 atoms): 2 s on 4 vCPUs (AMD EPYC).", "phonopy, phonon dispersion from given force constants (12 atoms): 2 s on 4 vCPUs (AMD EPYC).", "Together these used 16 vCPU-hours."]}}